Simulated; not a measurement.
{"formula": "Sr2LaPtO6", "space_group": "P2_1/c", "property": "surface energy and work function", "of": {"face": "(1 0 -1)", "termination": "O, with O at 0.28 Å and O at 0.82 Å beneath it as cut"}, "method": {"name": "r²SCAN on a slab", "program": "dft"}, "notes": ["The cut breaks 12.0 Sr–O (2.56 to 2.73 Å), 4.0 La–O (2.38 Å) and 4.0 Pt–O (2.01 Å) bonds per nm², for the two new faces together.", "The slab is bare and stoichiometric. A learned potential (PET-OMat) chose its cut and starting positions, from which r²SCAN relaxed it.", "The values leave out spin–orbit coupling.", "The remaining notes are on the crystal's structure and ground state.", "Without a U, r²SCAN can turn an insulating oxide or halide with moments into a metal.", "The magnetic orders were compared without spin–orbit coupling, which is strong on Pt, and can change which is lowest.", "r²SCAN can give a metal moments that are too large, or that the real one lacks, and can choose the wrong order."], "caution": "Some of these results are doubtful; see the notes after them.", "values": {"surface_energy_J_per_m2": null, "work_function_eV": null}, "structure": {"cell": {"a": 5.9, "b": 6.006, "c": 10.135, "beta": 124.49}, "sites": [["Sr", "4e", 0.2683, 0.0459, 0.7514], ["La", "2a", 0, 0, 0], ["Pt", "2d", 0.5, 0, 0.5], ["O", "4e", 0.1827, 0.0294, 0.2752], ["O", "4e", 0.2816, 0.6951, 0.0496], ["O", "4e", 0.3689, 0.2333, 0.0537]], "relaxed_in": "r²SCAN", "starting_structure": "a calculated one from the Alexandria database", "slab": {"atoms": 40, "thickness_A": 11.8, "surface_cell": {"a": 6.01, "b": 8.35, "gamma": 90.0}}}, "ground_state": {"method": "r²SCAN", "program": "dft", "energy_above_hull_meV_per_atom": 41, "magnetic_order": "ferromagnetic"}, "notes_on_the_results": {"notes": ["More than 3.5 Å below the face, neighbouring atoms move 0.5 Å against each other as the slab relaxes, so it may no longer be a piece of this crystal. So its figures are unreliable, and none is given as a value.", "The remaining notes are on the crystal's structure and ground state.", "Spin–orbit coupling takes the ground state's density of states at the Fermi level from 0.36 to 0.50 per eV per atom.", "Spin–orbit coupling takes the ground state's largest spin moment from 0.35 to 0.21 μB."], "on_the_method": {"known_error": "None applies, since it gives no value."}}, "run_times": {"this_property": ["The learned potential PET-OMat, first guess at the structure, which DFT may not use (20 atoms): 10 s on 4 vCPUs (AMD EPYC).", "The learned potential PET-OMat, screening and relaxations of candidate slabs, 3 runs (at most 96 atoms): from 2.6 min (1 face) to 11 min (14 faces) on 16 vCPUs (AMD EPYC), summing to 16 min.", "r²SCAN relaxation in a fixed cell, 4 runs (40 atoms, spin-polarised, cell with vacuum): from 1.7 min (35 k-points, 6 steps) to 9.3 min (30 k-points, 15 steps) on 16 vCPUs, summing to 19 min.", "r²SCAN single point, 7 runs (spin-polarised): from 37 s (20 atoms, 770 k-points) to 6.5 min (40 atoms, 90 k-points, cell with vacuum) on 16 vCPUs, summing to 19 min.", "Together these used 15 vCPU-hours.", "These runs were for 4 cuts of its faces together."]}}